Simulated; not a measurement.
{"formula": "ZrCo", "space_group": "Pm-3m", "property": "relaxed structure and ground state", "method": {"name": "LDA", "program": "dft", "in_general": "The crystal is relaxed with density functional theory in a plane-wave PAW code, using LDA, the local density approximation, with spin. DFT starts from a learned potential's guess (PET-MAD or PET-OMat) where that lies near the starting structure, and from the starting structure too where the guess goes far. A few collinear magnetic orders are tried wherever a moment survives, and the relaxation keeps the starting symmetry unless such an order lowers it. All this is at 0 K, for perfectly ordered crystals, without zero-point energy, spin–orbit coupling, a Hubbard U or long-range dispersion forces.", "caveats": ["Its PAW files were made for PBE, and in tests two programs' LDA formation energies typically differed by 0.01 eV per atom, and by 0.02 in oxides."]}, "structure": {"cell": {"a": 3.105}, "sites": [["Zr", "1a", 0, 0, 0], ["Co", "1b", 0.5, 0.5, 0.5]], "relaxed_in": "LDA", "starting_structure": "a measured one from the Crystallography Open Database", "before_relaxation": {"space_group": "Pm-3m", "cell": {"a": 3.194}, "sites": [["Zr", "1a", 0, 0, 0], ["Co", "1b", 0.5, 0.5, 0.5]]}}, "values": {"volume_Å3_per_atom": 14.97, "density_g_per_cm3": 8.33, "formation_energy_eV_per_atom": -0.324, "band_gap_eV": 0.0, "magnetic_order": "none"}, "measured": ["Measured at an unlisted temperature: a = 3.194 Å (Vestnik Moskovskogo Universiteta, Khimiya 23, 35, 1968; COD 1524036). The relaxed volume is 8.1% smaller."], "notes_on_the_results": {"notes": ["Relaxed ZrCo: space group Pm-3m, 2 atoms in the primitive cell, 14.97 Å³ per atom, 8.33 g/cm³", "Neighbours: Zr has 8 Co at 2.69 Å and 6 Zr at 3.11 Å. Co has 8 Zr at 2.69 Å and 6 Co at 3.11 Å.", "Formation energy: −0.324 eV per atom, from ω-Zr (space group P6/mmm; LDA puts this form 15 meV per atom lower than hcp Zr) and ferromagnetic hcp Co (space group P6_3/mmc).", "Magnetism: no moments. No lower state came from starting with parallel or opposed spins.", "Band gap (LDA): none, so it is a metal. The density of states at the Fermi level, averaged over about 0.1 eV, is 1.07 per eV per atom."]}, "run_times": {"this_calculation": ["The learned potential PET-OMat, first guess at the structure, which DFT may not use (2 atoms): 5 s on 4 vCPUs (AMD EPYC).", "LDA single point, 8 runs: from 1 s (2 atoms, 2,048 k-points, light settings) to 17 s (4 atoms, 1,024 k-points, spin-polarised, light settings) on 4 vCPUs (AMD EPYC), summing to 41 s.", "LDA relaxation, 2 runs (2 atoms): 6 s (2,916 k-points, 5 steps) and 8 s (6,750 k-points, 4 steps) on 4 vCPUs (AMD EPYC).", "LDA single point with band energies (2 atoms, 1,458 k-points, bands at 231 k-points): 2 s on 4 vCPUs (AMD EPYC).", "Together these used 4.1 vCPU-minutes."]}}